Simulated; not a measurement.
{"formula": "Li2BaMg2Ge2", "space_group": "R-3m", "property": "orbital make-up of the electronic states", "method": {"name": "r²SCAN, with Löwdin's projections of the states", "program": "our DFT code", "known_error": "In our tests on 61 crystals, our DFT code and VASP agreed within 0.05 eV on a centre and 1 point on a share nine times in ten, but another choice of orbitals often changes a share by 10 to 60% of itself, and typically moves a centre by 0.1 eV, or by 0.3 for an early metal's d and 0.7 for a metal's p."}, "notes": ["Our DFT code projects the states on free atoms' orbitals, made orthogonal by Löwdin's method, and our own script averages over energy, so counts and shares are approximate.", "A shell's centre is the mean energy of the middle 80% of its filled states, over all its element's atoms, and its marks are the means around their 10% and 90% points. Its count includes its share of the bonds, so a formally empty shell has one too.", "Energies are from the Fermi level, and states are counted down to −17 eV. A shell may have gaps between its marks, so its centre is a mean and needn't be a level. Weight in a distant band can pull a mark far out, and the centre too.", "Densities of states are of both spins, and are converged to about 5%, except beside narrow peaks and in dips. Those at the Fermi level are averaged over about 0.1 eV, so beside a steep edge they take in its tail.", "The rest of the states lies in shells that aren't named, such as most elements' outer s, or in no orbital, as between the atoms. Most metals' empty p shells aren't projected on, so their neighbours' counts and shares take in part of that weight.", "The empty d shell of Ba is projected on for the shares, and not for the counts.", "The d shell of Ba is wide enough to take in part of the neighbours' states, so its weight at the Fermi level can be too high.", "These states are calculated without spin–orbit coupling, which would split Ba 5p."], "caution": "The crystal's structure or ground state is in some doubt; see the notes after the results.", "values": {"filled_shells": {"Ba 5p": {"electrons_per_atom": 6.0, "centre_eV": -14.06, "lower_mark_eV": -14.2, "upper_mark_eV": -14.0}, "Ge 4s": {"electrons_per_atom": 1.7, "centre_eV": -8.14, "lower_mark_eV": -8.7, "upper_mark_eV": -5.4}, "Ge 4p": {"electrons_per_atom": 4.4, "centre_eV": -1.83, "lower_mark_eV": -3.6, "upper_mark_eV": -0.8}}, "states_at_the_fermi_level_per_eV_per_atom": 0.054, "mean_states_per_eV_per_atom_in_ranges_from_the_fermi_level": {"−1.5 to 0 eV": 0.45, "−0.3 to 0 eV": 0.062, "0 to 0.3 eV": 0.073, "0 to 1.5 eV": 0.25}, "shares_at_the_fermi_level_percent": {"Ge 4p": 42, "Ba 5d": 40, "the rest": 18}, "states_at_the_fermi_level_per_eV_per_atom_of_its_element": {"Ba 5d": 0.15, "Ge 4s": 0.001, "Ge 4p": 0.079}}, "structure": {"cell": {"a": 4.592, "c": 26.227}, "sites": [["Li", "6c", 0, 0, 0.4303], ["Ba", "3a", 0, 0, 0], ["Mg", "6c", 0, 0, 0.1359], ["Ge", "6c", 0, 0, 0.2422]], "relaxed_in": "r²SCAN", "starting_structure": "a measured one from the Crystallography Open Database"}, "ground_state": {"method": "r²SCAN", "program": "our DFT code", "energy_above_hull_meV_per_atom": 0, "magnetic_order": "none"}, "notes_on_the_results": {"notes": ["Within 1.5 eV of the Fermi level the density of states, per eV and atom and averaged over about 0.1 eV, is highest (0.96) at −1.10 eV. It stays above half of that from −2.03 to −0.83 eV, which reaches beyond those 1.5 eV. Within 1.5 eV of the Fermi level it is lowest (0.044) at −0.05 eV.", "The remaining notes are on the crystal's structure and ground state.", "The ground state's bands, in r²SCAN, touch or overlap only slightly, and that functional can close a real gap."]}, "run_times": {"this_property": ["Our DFT code, r²SCAN single point with density of states, 2 runs (7 atoms, 9×9×9 k-mesh, 17×17×17 k-mesh for the density of states): 18 to 21 s each on 16 vCPUs (AMD EPYC).", "Of these, the runs added for the analysis of the shells (methods run: r²SCAN) used 5.6 vCPU-minutes.", "Of these, the runs added for the analysis of the Fermi level (methods run: r²SCAN) used 4.8 vCPU-minutes.", "A calculation may also rest on runs that weren't added for it."]}}